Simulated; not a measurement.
{"formula": "ScNb3Ru4", "space_group": "Pmmm", "property": "Bader charges", "method": {"name": "r²SCAN, with Bader's analysis of the density", "program": "our DFT code", "known_error": "In our tests on over 100 crystals, our DFT code's and VASP's mean charges of an element differed by 0.01 e in the median, and by about 0.3 e at most, in perchlorates, where our DFT code's match a calculation with all the electrons."}, "notes": ["Sites are numbered by element in the order of the structure's list, and are given only where an element's atoms differ by 0.05 e or more.", "A Bader charge is not an oxidation state: in a salt it's usually smaller, and in an alloy it also counts how the atoms share the space.", "Our own script averages the atoms' charges, and gives any maximum of the density on a bond between two like atoms of a non-metal or metalloid to those atoms.", "Electrons between the atoms, as in an electride, count as an atom's unless the density has a maximum there."], "caution": "The crystal's structure or ground state is in some doubt; see the notes after the results.", "structure": {"cell": {"a": 3.154, "b": 4.495, "c": 8.952}, "sites": [["Sc", "1a", 0, 0, 0], ["Nb", "1c", 0, 0, 0.5], ["Nb", "2r", 0, 0.5, 0.2496], ["Ru", "1f", 0.5, 0.5, 0], ["Ru", "1h", 0.5, 0.5, 0.5], ["Ru", "2s", 0.5, 0, 0.2551]], "relaxed_in": "r²SCAN", "starting_structure": "a calculated one from the Alexandria database"}, "values": {"mean_charges_e": {"Sc": 1.53, "Nb": 1.14, "Ru": -1.24}, "charges_of_unlike_sites_e": {"Ru1": -1.33, "Ru2": -1.14, "Ru3": -1.24}, "mean_basin_volumes_Å3": {"Sc": 9.6, "Nb": 13.4, "Ru": 19.3}}, "ground_state": {"method": "r²SCAN", "program": "our DFT code", "energy_above_hull_meV_per_atom": 52, "magnetic_order": "ferromagnetic", "kind_of_order_is_decided_in_this_method": false}, "notes_on_the_results": {"notes": ["The remaining notes are on the crystal's structure and ground state.", "The magnetic order is undecided, since the lowest states are too close to rank with confidence. DFT often gives a metal weak moments that the real one lacks, so this one's may not be real."]}, "run_times": {"this_property": ["Our DFT code, r²SCAN single point with Bader charges (8 atoms, 704 k-points, spin-polarised): 39 s on 16 vCPUs (AMD EPYC)."]}}